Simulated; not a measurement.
{"formula": "Ba4CaS5", "space_group": "R-3m", "property": "surface energy and band edges", "of": {"face": "(1 0 -1 10)", "termination": "Ba4CaS5, with Ba4CaS5 at 3.13 Å beneath it as cut"}, "method": {"name": "r²SCAN+rVV10 on a slab, with HSE06 for the band edges that are marked so", "program": "dft", "known_error": "In our tests on ten faces, ionisation energies were on average 0.4 eV off in HSE06 and 0.8 in r²SCAN, and up to 1.1 and 1.7 too low (MgO), and seven faces' affinities 0.3 and 0.4 eV off on average, and up to 0.9 and 1.2; the surface energy is untested."}, "notes": ["The band edges are the crystal's own, and leave out the face's states in the gap.", "The cut breaks 8.2 Ba–S (3.17 Å) and 2.0 Ca–S (2.96 Å) bonds per nm², for the two new faces together.", "The slab is bare and stoichiometric. A learned potential (PET-OMat) chose its cut and starting positions, from which r²SCAN+rVV10 relaxed it, with its middle held. A reconstruction may have been missed.", "The remaining notes are on the crystal's structure and ground state.", "The gap in r²SCAN+rVV10 is typically 20 to 30% too narrow, by our tests."], "structure": {"cell": {"a": 4.413, "c": 54.338}, "sites": [["Ba", "6c", 0, 0, 0.2014], ["Ba", "6c", 0, 0, 0.3959], ["Ca", "3a", 0, 0, 0], ["S", "3b", 0, 0, 0.5], ["S", "6c", 0, 0, 0.0973], ["S", "6c", 0, 0, 0.3054]], "relaxed_in": "r²SCAN+rVV10", "starting_structure": "a calculated one from the Alexandria database", "slab": {"atoms": 60, "thickness_A": 18.8, "surface_cell": {"a": 4.41, "b": 22.14, "gamma": 90.0}}}, "values": {"surface_energy_J_per_m2": 0.47, "ionisation_energy_eV": 4.62, "electron_affinity_eV": 2.21, "ionisation_energy_hse06_eV": 4.96, "electron_affinity_hse06_eV": 1.93, "gap_at_face_eV": 2.28, "filled_surface_states_above_valence_top_eV": 0.14, "tensile_surface_stress_averaged_over_directions_N_per_m": 0.8, "outer_atoms_move_out_from_slab_middle_A": {"S": {"least": -0.13, "greatest": 0.03}, "Ba": 0.01, "Ca": -0.3}}, "ground_state": {"method": "r²SCAN+rVV10", "program": "dft", "energy_above_hull_meV_per_atom": 33, "magnetic_order": "none"}, "run_times": {"this_property": ["The learned potential PET-OMat, first guess at the structure, which DFT may not use (10 atoms): 8 s on 4 vCPUs (Intel Xeon).", "The learned potential PET-OMat, screening and relaxations of candidate slabs, 3 runs (at most 128 atoms): from 35 s (1 face) to 3.5 min (14 faces) on 16 vCPUs (Intel Xeon), summing to 5.2 min.", "r²SCAN+rVV10 relaxation in a fixed cell, 10 runs (cell with vacuum): from 19 s (30 atoms, 4 k-points, 5 steps) to 75 s (100 atoms, 2 k-points, 5 steps) on 16 vCPUs, summing to 6.9 min.", "r²SCAN+rVV10 single point, 15 runs: from 10 s (20 atoms, 42 k-points) to 92 s (100 atoms, 6 k-points, cell with vacuum) on 16 vCPUs, summing to 7.7 min.", "r²SCAN+rVV10 single point, 4 runs: from 13 s (10 atoms, 40 k-points) to 43 s (30 atoms, 3 k-points, cell with vacuum) on 4 vCPUs (Intel Xeon), summing to 95 s.", "r²SCAN+rVV10 single point with band energies, 5 runs (cell with vacuum): from 89 s (60 atoms, 5 k-points, bands at 15 k-points) to 3.8 min (100 atoms, 6 k-points, bands at 11 k-points) on 16 vCPUs, summing to 12 min.", "r²SCAN+rVV10 single point with band energies (10 atoms, 25 k-points, bands at 1 k-point): 8 s on 4 vCPUs (Intel Xeon).", "HSE06 single point with band energies (10 atoms, 25 k-points, bands at 1 k-point): 10 s on 16 vCPUs (AMD EPYC).", "HSE06 single point, 5 runs (cell with vacuum): from 41 s (30 atoms, 3 k-points) to 2.2 min (60 atoms, 2 k-points) on 16 vCPUs, summing to 6.8 min.", "Together these used 11 vCPU-hours.", "These runs were for 5 cuts of its faces together."]}}